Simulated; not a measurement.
{"formula": "RaMg2As2", "space_group": "P-3m1", "property": "electric field gradients and quadrupole couplings", "method": {"name": "r²SCAN+rVV10", "program": "dft", "known_error": "In our tests on 74 crystals, 83 quadrupole couplings of various elements lay typically 10% from the measured ones, and within 25% four times in five, though small ones can be far off."}, "notes": ["The gradients are for atoms at rest. Vzz is the tensor's principal value of largest size. A coupling is the size of eQVzz/h, for the isotope's tabulated quadrupole moment Q (Stone, IAEA, INDC(NDS)-0833, 2021).", "We haven't compared a gradient at Ra with measurement, so the known error doesn't cover it.", "The values leave out spin–orbit coupling.", "The remaining notes are on the crystal's structure and ground state.", "Nearly all the compounds of Ra from which the hull is built are copies of like elements' compounds, so a missing competing phase is likelier than usual.", "The gap in r²SCAN+rVV10 is typically 20 to 30% too narrow, by our tests."], "structure": {"cell": {"a": 4.503, "c": 7.931}, "sites": [["Ra", "1a", 0, 0, 0], ["Mg", "2d", "1/3", "2/3", 0.3805], ["As", "2d", "1/3", "2/3", 0.72]], "relaxed_in": "r²SCAN+rVV10", "starting_structure": "a guess, made by putting other elements into another crystal's structure, with its cell estimated from like compounds, by learned potentials and a fit to DFT's volumes"}, "values": {"sites": {"Ra": {"Vzz_1e21_V_per_m2": -15.9, "asymmetry": 0.0}, "Mg": {"Vzz_1e21_V_per_m2": -0.009, "asymmetry": 0.0, "isotope": "25Mg", "quadrupole_coupling_size_MHz": 0.044, "highest_NQR_line_MHz": 0.013}, "As": {"Vzz_1e21_V_per_m2": -0.42, "asymmetry": 0.0, "Vzz_axis": "along c (towards a neighbouring Mg)", "isotope": "75As", "quadrupole_coupling_size_MHz": 3.14, "highest_NQR_line_MHz": 1.57}}}, "ground_state": {"method": "r²SCAN+rVV10", "program": "dft", "energy_above_hull_meV_per_atom": 0, "magnetic_order": "none"}, "notes_on_the_results": {"notes": ["By Löwdin's projections, As's p orbital along the axis of Vzz holds 1.55 electrons, and the two across it 1.55 each on average. These counts move charge from anions to cations, so they compare only between sites with like neighbours, and to about 0.03 electron. In our tests an imbalance of under 0.2 electron followed the gradient poorly."]}, "run_times": {"this_property": ["r²SCAN+rVV10 single point with electric field gradients (5 atoms, 320 k-points): 20 s on 4 vCPUs (Intel Xeon).", "r²SCAN+rVV10 single point (5 atoms, 320 k-points): 26 s on 4 vCPUs (Intel Xeon).", "Together these used 3.1 vCPU-minutes."]}}